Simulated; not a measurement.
{"formula": "V6WAl", "space_group": "Pm-3", "property": "electric field gradients and quadrupole couplings", "method": {"name": "r²SCAN", "program": "dft", "known_error": "In our tests on 74 crystals, 83 quadrupole couplings of various elements lay typically 10% from the measured ones, and within 25% four times in five, though small ones can be far off."}, "notes": ["The gradients are for atoms at rest. Vzz is the tensor's principal value of largest size. A coupling is the size of eQVzz/h, for the isotope's tabulated quadrupole moment Q (Stone, IAEA, INDC(NDS)-0833, 2021).", "Spin–orbit coupling is left out, which can move the gradients at and beside W. In our tests it moved some heavy elements' by next to nothing, and Bi's in Bi₂Se₃ by over half."], "values": {"sites": {"V": {"Vzz_1e21_V_per_m2": -3.89, "asymmetry": 0.74, "Vzz_axis": "along ⟨100⟩", "isotope": "51V", "quadrupole_coupling_size_MHz": 4.89, "highest_NQR_line_MHz": 0.987}, "W": {"Vzz_1e21_V_per_m2": 0.0}, "Al": {"Vzz_1e21_V_per_m2": 0.0}}}, "structure": {"cell": {"a": 4.804}, "sites": [["V", "6f", 0.2472, 0, 0.5], ["W", "1a", 0, 0, 0], ["Al", "1b", 0.5, 0.5, 0.5]], "relaxed_in": "r²SCAN", "starting_structure": "a calculated one from the Alexandria database"}, "ground_state": {"method": "r²SCAN", "program": "dft", "energy_above_hull_meV_per_atom": 75, "magnetic_order": "none"}, "notes_on_the_results": {"notes": ["By Löwdin's projections, V's d orbitals hold 4.01 electrons, and dxy + dx²−y² − (dxz + dyz)/2 − dz² is +0.05, with z along the axis of Vzz. These counts move charge from anions to cations, so they compare only between sites with like neighbours, and to about 0.03 electron. A positive imbalance makes Vzz more positive, but uneven p orbitals, which aren't counted, often outweigh it.", "The remaining notes are on the crystal's structure and ground state.", "Another structure of this formula, one from Alexandria in space group Amm2, lies 26 meV per atom below the crystal."]}, "run_times": {"this_property": ["r²SCAN single point with electric field gradients (8 atoms, 3,456 k-points): 9 s on 16 vCPUs (AMD EPYC).", "r²SCAN single point with electric field gradients (8 atoms, 13×13×13 k-mesh): 20 s on 4 vCPUs (AMD EPYC).", "r²SCAN single point (8 atoms, 864 k-points): 14 s on 4 vCPUs (AMD EPYC).", "Together these used 4.7 vCPU-minutes."]}}